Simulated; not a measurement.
{"material": "amorphous La₀.₈Be₀.₂O₁.₄ on GaN", "family": "amorphous insulators on GaN and silicon carbide", "design": {"channel": "GaN", "host": "La", "guest": "Be", "share": 0.2, "nitrogen": 0}, "what": "one periodic stack of amorphous La₀.₈Be₀.₂O₁.₄ and GaN(0001), with two interfaces", "formula": "Be9Ga120La36H18N120O72", "method": "Quenched from the melt with the learned potential PET-MAD, and partly relaxed in r²SCAN with the channel's inner planes held. The barriers use this stack's line-up, HSE06 edges for the channel, and dielectric-dependent PBE0 edges for the vibrating glass. The channel is two mirrored halves, whose backs are capped with hydrogen and face each other across a gap.", "check_against_measurements": {"summary": "Barriers for holes were compared with 18 photoemission values from three groups, mostly of simple oxides on GaN. A change of insulator within one group's values was 0.63 eV off, against 1.03 eV for predicting no change, but among the metal oxides alone it was hardly better than predicting no change. Barriers for electrons failed the same check (1.6 eV off, no better than no change), and oxynitrides, the interface's own dipole and the other properties are unchecked.", "properties": {"barrier for holes": {"bar": "missed, with an error in a change of 0.63 eV, where 0.5 was allowed and predicting no change gives 1.03", "least_change_taken_as_resolved": "0.65 eV"}}, "failed": {"barrier for electrons": "an error in a change of 1.63 eV, against a bar of 0.50 and 1.60 for predicting no change"}}, "known_limit": "Against 12 measured cases on GaN and SiC, ten of this method's conduction edges were within about 0.8 eV, as often high as low. MgO's was about 3 eV too low, and that of an oxide of Al and Ti 1.5 eV too high. So a change in the barrier for electrons between insulators was no better than predicting none.", "caveats": ["By our own rule, a cell is partly crystallised if its cations' strongest Bragg peak is over half a perfect crystal's. Glassy ones have 0.15 to 0.4 of it, and some lie between.", "The hybrid's gaps of these glasses can miss those of real films by about 2 eV either way. Silica's is 9.9 eV against a measured 8.9 (Afanas'ev and Stesmans, 2000), and MgO's barriers on GaN are 2.3 eV for holes and 0.1 for electrons, against a measured 1.2 and 2.8 (Supardan and colleagues, 2019)."], "against_photoemission": "This very pair wasn't compared. In the check's La₂O₃ on GaN, the barrier for holes is 0.97 eV below one group's measured value. This design may miss by another amount.", "quench_ps": 13.8, "partly_crystallised": false, "strongest_bragg_peak_of_the_cations": 0.172, "barriers_ev": {"electrons": 1.444, "holes": 0.638}, "r2scan_gap_at_one_k_point_ev": 2.325, "largest_force_left_ev_angstrom": 0.078, "structure_from_learned_potential": {"lattice_angstrom": [[9.567, 5.524, 0.0], [-9.567, 5.524, 0.0], [0.0, 0.0, 47.857]], "sites_fractional": [["Ga", 0.0052, 0.5002, 0.5879], ["Ga", 0.167, 0.8279, 0.5882], ["Ga", 0.0098, 0.9955, 0.5873], ["Ga", 0.1678, 0.3344, 0.5884], ["Ga", 0.3431, 0.6657, 0.5838], ["Ga", 0.34, 0.1713, 0.5876], ["Ga", 0.5009, 0.4989, 0.5871], ["Ga", 0.6725, 0.8302, 0.587], ["Ga", 0.499, 0.9971, 0.5748], ["Ga", 0.6731, 0.3211, 0.586], ["Ga", 0.8273, 0.6547, 0.5877], ["Ga", 0.84, 0.1586, 0.5844], ["N", 0.1731, 0.6659, 0.5735], ["N", 0.331, 0.9988, 0.5731], ["N", 0.1718, 0.1683, 0.5741], ["N", 0.3346, 0.4951, 0.5724], ["N", 0.5086, 0.8343, 0.5711], ["N", 0.5089, 0.3341, 0.5739], ["N", 0.6668, 0.6633, 0.573], ["N", 0.8406, 0.9916, 0.5727], ["N", 0.6721, 0.1592, 0.5706], ["N", 0.8358, 0.4928, 0.5735], ["N", 0.9993, 0.8228, 0.574], ["N", 0.0014, 0.3325, 0.5733], ["Ga", 0.1666, 0.6664, 0.5324], ["Ga", 0.329, 0.9999, 0.5311], ["Ga", 0.1667, 0.1674, 0.5328], ["Ga", 0.3331, 0.4979, 0.5319], ["Ga", 0.5015, 0.8307, 0.5301], ["Ga", 0.5013, 0.3341, 0.5326], ["Ga", 0.6668, 0.6659, 0.5323], ["Ga", 0.8343, 0.9981, 0.532], ["Ga", 0.6702, 0.1691, 0.53], ["Ga", 0.8343, 0.4998, 0.5325], ["Ga", 0.999, 0.8315, 0.5328], ["Ga", 0.0013, 0.3344, 0.5324], ["N", 0.0, 0.5, 0.5186], ["N", 0.1667, 0.8333, 0.5186], ["N", 0.0, 0.0, 0.5186], ["N", 0.1667, 0.3333, 0.5186], ["N", 0.3333, 0.6667, 0.5186], ["N", 0.3333, 0.1667, 0.5186], ["N", 0.5, 0.5, 0.5186], ["N", 0.6667, 0.8333, 0.5186], ["N", 0.5, 0.0, 0.5186], ["N", 0.6667, 0.3333, 0.5186], ["N", 0.8333, 0.6667, 0.5186], ["N", 0.8333, 0.1667, 0.5186], ["Ga", 0.0, 0.5, 0.4777], ["Ga", 0.1667, 0.8333, 0.4777], ["Ga", 0.0, 0.0, 0.4777], ["Ga", 0.1667, 0.3333, 0.4777], ["Ga", 0.3333, 0.6667, 0.4777], ["Ga", 0.3333, 0.1667, 0.4777], ["Ga", 0.5, 0.5, 0.4777], ["Ga", 0.6667, 0.8333, 0.4777], ["Ga", 0.5, 0.0, 0.4777], ["Ga", 0.6667, 0.3333, 0.4777], ["Ga", 0.8333, 0.6667, 0.4777], ["Ga", 0.8333, 0.1667, 0.4777], ["N", 0.1667, 0.6667, 0.4644], ["N", 0.3333, 1.0, 0.4644], ["N", 0.1667, 0.1667, 0.4644], ["N", 0.3333, 0.5, 0.4644], ["N", 0.5, 0.8333, 0.4644], ["N", 0.5, 0.3333, 0.4644], ["N", 0.6667, 0.6667, 0.4644], ["N", 0.8333, 1.0, 0.4644], ["N", 0.6667, 0.1667, 0.4644], ["N", 0.8333, 0.5, 0.4644], ["N", 0.0, 0.8333, 0.4644], ["N", 1.0, 0.3333, 0.4644], ["Ga", 0.1667, 0.6667, 0.4235], ["Ga", 0.3333, 1.0, 0.4235], ["Ga", 0.1667, 0.1667, 0.4235], ["Ga", 0.3333, 0.5, 0.4235], ["Ga", 0.5, 0.8333, 0.4235], ["Ga", 0.5, 0.3333, 0.4235], ["Ga", 0.6667, 0.6667, 0.4235], ["Ga", 0.8333, 1.0, 0.4235], ["Ga", 0.6667, 0.1667, 0.4235], ["Ga", 0.8333, 0.5, 0.4235], ["Ga", 0.0, 0.8333, 0.4235], ["Ga", 1.0, 0.3333, 0.4235], ["N", 0.0, 0.5, 0.4101], ["N", 0.1667, 0.8333, 0.4101], ["N", 0.0, 0.0, 0.4101], ["N", 0.1667, 0.3333, 0.4101], ["N", 0.3333, 0.6667, 0.4101], ["N", 0.3333, 0.1667, 0.4101], ["N", 0.5, 0.5, 0.4101], ["N", 0.6667, 0.8333, 0.4101], ["N", 0.5, 0.0, 0.4101], ["N", 0.6667, 0.3333, 0.4101], ["N", 0.8333, 0.6667, 0.4101], ["N", 0.8333, 0.1667, 0.4101], ["Ga", 0.0, 0.5, 0.3692], ["Ga", 0.1667, 0.8333, 0.3692], ["Ga", 0.0, 0.0, 0.3692], ["Ga", 0.1667, 0.3333, 0.3692], ["Ga", 0.3333, 0.6667, 0.3692], ["Ga", 0.3333, 0.1667, 0.3692], ["Ga", 0.5, 0.5, 0.3692], ["Ga", 0.6667, 0.8333, 0.3692], ["Ga", 0.5, 0.0, 0.3692], ["Ga", 0.6667, 0.3333, 0.3692], ["Ga", 0.8333, 0.6667, 0.3692], ["Ga", 0.8333, 0.1667, 0.3692], ["N", 0.1667, 0.6667, 0.3558], ["N", 0.3333, 1.0, 0.3558], ["N", 0.1667, 0.1667, 0.3558], ["N", 0.3333, 0.5, 0.3558], ["N", 0.5, 0.8333, 0.3558], ["N", 0.5, 0.3333, 0.3558], ["N", 0.6667, 0.6667, 0.3558], ["N", 0.8333, 1.0, 0.3558], ["N", 0.6667, 0.1667, 0.3558], ["N", 0.8333, 0.5, 0.3558], ["N", 0.0, 0.8333, 0.3558], ["N", 1.0, 0.3333, 0.3558], ["H", 0.3333, 1.0, 0.3345], ["H", 0.1667, 0.1667, 0.3345], ["H", 0.3333, 0.5, 0.3345], ["H", 0.5, 0.8333, 0.3345], ["H", 0.6667, 0.6667, 0.3345], ["H", 0.6667, 0.1667, 0.3345], ["H", 0.8333, 0.5, 0.3345], ["H", 0.0, 0.8333, 0.3345], ["H", 1.0, 0.3333, 0.3345], ["Ga", 0.9881, 0.4929, 0.9989], ["Ga", 0.1575, 0.8228, 0.9991], ["Ga", 0.0024, 0.0, 0.0005], ["Ga", 0.1666, 0.3317, 0.9983], ["Ga", 0.3331, 0.6672, 0.9986], ["Ga", 0.3292, 0.1666, 0.0011], ["Ga", 0.4952, 0.4985, 0.001], ["Ga", 0.667, 0.8321, 0.9982], ["Ga", 0.4956, 0.0036, 0.9998], ["Ga", 0.6598, 0.3306, 0.9994], ["Ga", 0.8289, 0.6662, 0.0106], ["Ga", 0.8281, 0.1625, 0.9983], ["N", 0.1603, 0.6585, 0.0123], ["N", 0.3238, 0.9937, 0.0129], ["N", 0.1649, 0.1678, 0.014], ["N", 0.3299, 0.5005, 0.0133], ["N", 0.5008, 0.8363, 0.0118], ["N", 0.4968, 0.3332, 0.0141], ["N", 0.6619, 0.6668, 0.0146], ["N", 0.832, 0.9971, 0.0124], ["N", 0.6646, 0.1668, 0.0133], ["N", 0.8263, 0.4965, 0.0138], ["N", 0.9981, 0.8317, 0.0148], ["N", 0.9962, 0.33, 0.0118], ["Ga", 0.1662, 0.6654, 0.0536], ["Ga", 0.3323, 0.9992, 0.054], ["Ga", 0.167, 0.1679, 0.0544], ["Ga", 0.3319, 0.4998, 0.0539], ["Ga", 0.5, 0.8338, 0.0534], ["Ga", 0.4999, 0.3333, 0.0545], ["Ga", 0.6632, 0.667, 0.0557], ["Ga", 0.833, 0.9999, 0.0536], ["Ga", 0.6668, 0.1663, 0.054], ["Ga", 0.8328, 0.4965, 0.0554], ["Ga", 0.0031, 0.8362, 0.0557], ["Ga", 0.9999, 0.3324, 0.0533], ["N", 0.0, 0.5, 0.0676], ["N", 0.1667, 0.8333, 0.0676], ["N", 0.0, 0.0, 0.0676], ["N", 0.1667, 0.3333, 0.0676], ["N", 0.3333, 0.6667, 0.0676], ["N", 0.3333, 0.1667, 0.0676], ["N", 0.5, 0.5, 0.0676], ["N", 0.6667, 0.8333, 0.0676], ["N", 0.5, 0.0, 0.0676], ["N", 0.6667, 0.3333, 0.0676], ["N", 0.8333, 0.6667, 0.0676], ["N", 0.8333, 0.1667, 0.0676], ["Ga", 0.0, 0.5, 0.1085], ["Ga", 0.1667, 0.8333, 0.1085], ["Ga", 0.0, 0.0, 0.1085], ["Ga", 0.1667, 0.3333, 0.1085], ["Ga", 0.3333, 0.6667, 0.1085], ["Ga", 0.3333, 0.1667, 0.1085], ["Ga", 0.5, 0.5, 0.1085], ["Ga", 0.6667, 0.8333, 0.1085], ["Ga", 0.5, 0.0, 0.1085], ["Ga", 0.6667, 0.3333, 0.1085], ["Ga", 0.8333, 0.6667, 0.1085], ["Ga", 0.8333, 0.1667, 0.1085], ["N", 0.1667, 0.6667, 0.1219], ["N", 0.3333, 1.0, 0.1219], ["N", 0.1667, 0.1667, 0.1219], ["N", 0.3333, 0.5, 0.1219], ["N", 0.5, 0.8333, 0.1219], ["N", 0.5, 0.3333, 0.1219], ["N", 0.6667, 0.6667, 0.1219], ["N", 0.8333, 1.0, 0.1219], ["N", 0.6667, 0.1667, 0.1219], ["N", 0.8333, 0.5, 0.1219], ["N", 0.0, 0.8333, 0.1219], ["N", 1.0, 0.3333, 0.1219], ["Ga", 0.1667, 0.6667, 0.1628], ["Ga", 0.3333, 1.0, 0.1628], ["Ga", 0.1667, 0.1667, 0.1628], ["Ga", 0.3333, 0.5, 0.1628], ["Ga", 0.5, 0.8333, 0.1628], ["Ga", 0.5, 0.3333, 0.1628], ["Ga", 0.6667, 0.6667, 0.1628], ["Ga", 0.8333, 1.0, 0.1628], ["Ga", 0.6667, 0.1667, 0.1628], ["Ga", 0.8333, 0.5, 0.1628], ["Ga", 0.0, 0.8333, 0.1628], ["Ga", 1.0, 0.3333, 0.1628], ["N", 0.0, 0.5, 0.1762], ["N", 0.1667, 0.8333, 0.1762], ["N", 0.0, 0.0, 0.1762], ["N", 0.1667, 0.3333, 0.1762], ["N", 0.3333, 0.6667, 0.1762], ["N", 0.3333, 0.1667, 0.1762], ["N", 0.5, 0.5, 0.1762], ["N", 0.6667, 0.8333, 0.1762], ["N", 0.5, 0.0, 0.1762], ["N", 0.6667, 0.3333, 0.1762], ["N", 0.8333, 0.6667, 0.1762], ["N", 0.8333, 0.1667, 0.1762], ["Ga", 0.0, 0.5, 0.2171], ["Ga", 0.1667, 0.8333, 0.2171], ["Ga", 0.0, 0.0, 0.2171], ["Ga", 0.1667, 0.3333, 0.2171], ["Ga", 0.3333, 0.6667, 0.2171], ["Ga", 0.3333, 0.1667, 0.2171], ["Ga", 0.5, 0.5, 0.2171], ["Ga", 0.6667, 0.8333, 0.2171], ["Ga", 0.5, 0.0, 0.2171], ["Ga", 0.6667, 0.3333, 0.2171], ["Ga", 0.8333, 0.6667, 0.2171], ["Ga", 0.8333, 0.1667, 0.2171], ["N", 0.1667, 0.6667, 0.2305], ["N", 0.3333, 1.0, 0.2305], ["N", 0.1667, 0.1667, 0.2305], ["N", 0.3333, 0.5, 0.2305], ["N", 0.5, 0.8333, 0.2305], ["N", 0.5, 0.3333, 0.2305], ["N", 0.6667, 0.6667, 0.2305], ["N", 0.8333, 1.0, 0.2305], ["N", 0.6667, 0.1667, 0.2305], ["N", 0.8333, 0.5, 0.2305], ["N", 0.0, 0.8333, 0.2305], ["N", 1.0, 0.3333, 0.2305], ["H", 0.3333, 1.0, 0.2518], ["H", 0.1667, 0.1667, 0.2518], ["H", 0.3333, 0.5, 0.2518], ["H", 0.5, 0.8333, 0.2518], ["H", 0.6667, 0.6667, 0.2518], ["H", 0.6667, 0.1667, 0.2518], ["H", 0.8333, 0.5, 0.2518], ["H", 0.0, 0.8333, 0.2518], ["H", 1.0, 0.3333, 0.2518], ["O", 0.3941, 0.8163, 0.7174], ["La", 0.937, 0.0676, 0.9307], ["La", 0.7572, 0.2626, 0.9259], ["O", 0.6608, 0.4729, 0.8271], ["La", 0.1401, 0.5007, 0.9381], ["O", 0.4794, 0.1838, 0.9187], ["O", 0.5124, 0.5221, 0.9633], ["La", 0.1847, 0.1028, 0.7831], ["O", 0.4772, 0.64, 0.6697], ["O", 0.7583, 0.1545, 0.73], ["O", 0.2733, 0.5279, 0.7713], ["O", 0.1823, 0.8272, 0.6268], ["Be", 0.0865, 0.9949, 0.839], ["O", 0.2524, 0.7493, 0.8239], ["La", 0.7681, 0.3286, 0.8403], ["O", 0.0245, 0.3492, 0.7424], ["O", 0.7731, 0.4329, 0.8869], ["La", 0.4072, 0.6721, 0.8075], ["La", 0.2297, 0.6779, 0.8727], ["O", 0.8105, 0.4244, 0.6759], ["O", 0.1272, 0.9246, 0.8122], ["O", 0.9401, 0.475, 0.9606], ["La", 0.3939, 0.1072, 0.8752], ["La", 0.2042, 0.9788, 0.9336], ["O", 0.4414, 0.3653, 0.8756], ["O", 0.7884, 0.881, 0.7391], ["La", 0.8663, 0.9537, 0.6545], ["La", 0.8223, 0.3889, 0.7251], ["O", 0.1276, 0.0605, 0.7355], ["O", 0.8838, 0.7969, 0.6857], ["O", 0.2674, 0.5177, 0.8971], ["La", 0.3803, 0.3571, 0.9279], ["La", 0.3928, 0.9816, 0.8094], ["O", 0.8128, 0.1429, 0.96], ["O", 0.6676, 0.6225, 0.9204], ["O", 0.0508, 0.176, 0.6774], ["La", 0.043, 0.3632, 0.7916], ["O", 0.7428, 0.0564, 0.6741], ["O", 0.1421, 0.9529, 0.8663], ["O", 0.0407, 0.9866, 0.6251], ["O", 0.4918, 0.5104, 0.6258], ["Be", 0.617, 0.655, 0.9481], ["O", 0.3515, 0.8822, 0.8991], ["O", 0.142, 0.4816, 0.681], ["O", 0.5526, 0.626, 0.772], ["O", 0.9693, 0.2878, 0.9086], ["O", 0.0181, 0.5206, 0.6268], ["La", 0.3874, 0.244, 0.7293], ["Be", 0.9298, 0.556, 0.8792], ["O", 0.79, 0.6101, 0.6252], ["La", 0.2845, 0.3851, 0.6653], ["O", 0.9969, 0.5164, 0.8531], ["O", 0.9666, 0.111, 0.7872], ["La", 0.2035, 0.5763, 0.7273], ["La", 0.942, 0.6545, 0.6592], ["La", 0.6723, 0.4898, 0.776], ["O", 0.1368, 0.1618, 0.8321], ["O", 0.8748, 0.4349, 0.7962], ["La", 0.9371, 0.3078, 0.6536], ["La", 0.7058, 0.9693, 0.8572], ["O", 0.3515, 0.1781, 0.9627], ["La", 0.2312, 0.024, 0.6567], ["Be", 0.3296, 0.8681, 0.6951], ["O", 0.9004, 0.948, 0.8347], ["La", 0.9966, 0.6854, 0.8183], ["O", 0.4159, 0.9785, 0.6723], ["Be", 0.4925, 0.1799, 0.9524], ["Be", 0.5173, 0.6651, 0.6368], ["O", 0.6685, 0.8054, 0.9595], ["La", 0.8957, 0.6468, 0.9366], ["La", 0.59, 0.3791, 0.6479], ["O", 0.2389, 0.4612, 0.8313], ["O", 0.1806, 0.337, 0.9598], ["La", 0.9682, 0.7862, 0.7317], ["O", 0.83, 0.126, 0.622], ["O", 0.7088, 0.9996, 0.9038], ["O", 0.5754, 0.726, 0.8442], ["O", 0.0329, 0.9943, 0.9633], ["O", 0.1586, 0.3591, 0.6262], ["O", 0.9781, 0.8555, 0.9116], ["La", 0.6045, 0.6775, 0.7148], ["O", 0.733, 0.5759, 0.7283], ["O", 0.0173, 0.61, 0.7363], ["La", 0.5076, 0.8718, 0.9337], ["O", 0.0385, 0.6153, 0.9051], ["O", 0.4006, 0.6989, 0.6206], ["O", 0.356, 0.035, 0.7647], ["O", 0.5581, 0.914, 0.7887], ["O", 0.5994, 0.2825, 0.7453], ["O", 0.3895, 0.4702, 0.7265], ["La", 0.2408, 0.6715, 0.6506], ["La", 0.7663, 0.8642, 0.787], ["O", 0.3692, 0.1876, 0.6256], ["O", 0.3401, 0.6844, 0.9601], ["La", 0.593, 0.0121, 0.6418], ["O", 0.4858, 0.0302, 0.9611], ["O", 0.578, 0.0863, 0.8488], ["O", 0.8674, 0.7223, 0.7811], ["O", 0.1113, 0.7857, 0.9615], ["O", 0.6587, 0.819, 0.6262], ["O", 0.1738, 0.1742, 0.9085], ["O", 0.4011, 0.2612, 0.6814], ["Be", 0.3918, 0.4874, 0.7609], ["O", 0.6656, 0.2593, 0.6232], ["La", 0.1176, 0.3054, 0.8721], ["La", 0.4002, 0.3721, 0.8285], ["La", 0.5467, 0.0155, 0.7444], ["O", 0.9143, 0.6953, 0.8657], ["O", 0.6396, 0.3151, 0.9612], ["La", 0.6652, 0.5863, 0.8726], ["La", 0.9481, 0.1244, 0.7238], ["Be", 0.9724, 0.1061, 0.8233], ["O", 0.3925, 0.1703, 0.8262], ["Be", 0.0105, 0.8381, 0.881], ["O", 0.9063, 0.1986, 0.8367], ["O", 0.17, 0.7935, 0.6875], ["O", 0.3828, 0.3476, 0.7756]]}, "structure_after_r2scan": {"lattice_angstrom": [[9.567, 5.524, 0.0], [-9.567, 5.524, 0.0], [0.0, 0.0, 47.857]], "sites_fractional": [["Ga", 0.0066, 0.5059, 0.5882], ["Ga", 0.1665, 0.8313, 0.5881], ["Ga", 0.0077, 0.9975, 0.588], ["Ga", 0.1673, 0.336, 0.5889], ["Ga", 0.3394, 0.6662, 0.5843], ["Ga", 0.343, 0.1737, 0.5871], ["Ga", 0.5005, 0.5036, 0.5875], ["Ga", 0.6717, 0.8339, 0.5874], ["Ga", 0.4983, 0.9978, 0.5748], ["Ga", 0.6751, 0.3279, 0.5862], ["Ga", 0.8267, 0.6584, 0.5869], ["Ga", 0.8407, 0.1631, 0.585], ["N", 0.173, 0.6698, 0.5731], ["N", 0.3311, 0.0004, 0.5725], ["N", 0.172, 0.1693, 0.5745], ["N", 0.3335, 0.4971, 0.5725], ["N", 0.5064, 0.8343, 0.5711], ["N", 0.5104, 0.3393, 0.5737], ["N", 0.666, 0.6673, 0.5728], ["N", 0.8402, 0.9957, 0.5729], ["N", 0.671, 0.1623, 0.5712], ["N", 0.8375, 0.4974, 0.5731], ["N", 0.9989, 0.8266, 0.5739], ["N", 0.0021, 0.3365, 0.5734], ["Ga", 0.1666, 0.6668, 0.5325], ["Ga", 0.3288, 0.9999, 0.5311], ["Ga", 0.1666, 0.1676, 0.5333], ["Ga", 0.3329, 0.4981, 0.5322], ["Ga", 0.5013, 0.8304, 0.5305], ["Ga", 0.5017, 0.3352, 0.5328], ["Ga", 0.6666, 0.6664, 0.5324], ["Ga", 0.8344, 0.9986, 0.5324], ["Ga", 0.6704, 0.1695, 0.5305], ["Ga", 0.8347, 0.5004, 0.5325], ["Ga", 0.999, 0.8322, 0.533], ["Ga", 0.0015, 0.3352, 0.5327], ["N", 0.0, 0.5, 0.5186], ["N", 0.1667, 0.8333, 0.5186], ["N", 0.0, 0.0, 0.5186], ["N", 0.1667, 0.3333, 0.5186], ["N", 0.3333, 0.6667, 0.5186], ["N", 0.3333, 0.1667, 0.5186], ["N", 0.5, 0.5, 0.5186], ["N", 0.6667, 0.8333, 0.5186], ["N", 0.5, 0.0, 0.5186], ["N", 0.6667, 0.3333, 0.5186], ["N", 0.8333, 0.6667, 0.5186], ["N", 0.8333, 0.1667, 0.5186], ["Ga", 0.0, 0.5, 0.4777], ["Ga", 0.1667, 0.8333, 0.4777], ["Ga", 0.0, 0.0, 0.4777], ["Ga", 0.1667, 0.3333, 0.4777], ["Ga", 0.3333, 0.6667, 0.4777], ["Ga", 0.3333, 0.1667, 0.4777], ["Ga", 0.5, 0.5, 0.4777], ["Ga", 0.6667, 0.8333, 0.4777], ["Ga", 0.5, 0.0, 0.4777], ["Ga", 0.6667, 0.3333, 0.4777], ["Ga", 0.8333, 0.6667, 0.4777], ["Ga", 0.8333, 0.1667, 0.4777], ["N", 0.1667, 0.6667, 0.4644], ["N", 0.3333, 1.0, 0.4644], ["N", 0.1667, 0.1667, 0.4644], ["N", 0.3333, 0.5, 0.4644], ["N", 0.5, 0.8333, 0.4644], ["N", 0.5, 0.3333, 0.4644], ["N", 0.6667, 0.6667, 0.4644], ["N", 0.8333, 1.0, 0.4644], ["N", 0.6667, 0.1667, 0.4644], ["N", 0.8333, 0.5, 0.4644], ["N", 0.0, 0.8333, 0.4644], ["N", 1.0, 0.3333, 0.4644], ["Ga", 0.1667, 0.6667, 0.4235], ["Ga", 0.3333, 1.0, 0.4235], ["Ga", 0.1667, 0.1667, 0.4235], ["Ga", 0.3333, 0.5, 0.4235], ["Ga", 0.5, 0.8333, 0.4235], ["Ga", 0.5, 0.3333, 0.4235], ["Ga", 0.6667, 0.6667, 0.4235], ["Ga", 0.8333, 1.0, 0.4235], ["Ga", 0.6667, 0.1667, 0.4235], ["Ga", 0.8333, 0.5, 0.4235], ["Ga", 0.0, 0.8333, 0.4235], ["Ga", 1.0, 0.3333, 0.4235], ["N", 0.0, 0.5, 0.4101], ["N", 0.1667, 0.8333, 0.4101], ["N", 0.0, 0.0, 0.4101], ["N", 0.1667, 0.3333, 0.4101], ["N", 0.3333, 0.6667, 0.4101], ["N", 0.3333, 0.1667, 0.4101], ["N", 0.5, 0.5, 0.4101], ["N", 0.6667, 0.8333, 0.4101], ["N", 0.5, 0.0, 0.4101], ["N", 0.6667, 0.3333, 0.4101], ["N", 0.8333, 0.6667, 0.4101], ["N", 0.8333, 0.1667, 0.4101], ["Ga", 0.0, 0.5, 0.3692], ["Ga", 0.1667, 0.8333, 0.3692], ["Ga", 0.0, 0.0, 0.3692], ["Ga", 0.1667, 0.3333, 0.3692], ["Ga", 0.3333, 0.6667, 0.3692], ["Ga", 0.3333, 0.1667, 0.3692], ["Ga", 0.5, 0.5, 0.3692], ["Ga", 0.6667, 0.8333, 0.3692], ["Ga", 0.5, 0.0, 0.3692], ["Ga", 0.6667, 0.3333, 0.3692], ["Ga", 0.8333, 0.6667, 0.3692], ["Ga", 0.8333, 0.1667, 0.3692], ["N", 0.1667, 0.6667, 0.3558], ["N", 0.3333, 1.0, 0.3558], ["N", 0.1667, 0.1667, 0.3558], ["N", 0.3333, 0.5, 0.3558], ["N", 0.5, 0.8333, 0.3558], ["N", 0.5, 0.3333, 0.3558], ["N", 0.6667, 0.6667, 0.3558], ["N", 0.8333, 1.0, 0.3558], ["N", 0.6667, 0.1667, 0.3558], ["N", 0.8333, 0.5, 0.3558], ["N", 0.0, 0.8333, 0.3558], ["N", 1.0, 0.3333, 0.3558], ["H", 0.3333, 1.0, 0.3345], ["H", 0.1667, 0.1667, 0.3345], ["H", 0.3333, 0.5, 0.3345], ["H", 0.5, 0.8333, 0.3345], ["H", 0.6667, 0.6667, 0.3345], ["H", 0.6667, 0.1667, 0.3345], ["H", 0.8333, 0.5, 0.3345], ["H", 0.0, 0.8333, 0.3345], ["H", 1.0, 0.3333, 0.3345], ["Ga", 0.9878, 0.496, 0.9986], ["Ga", 0.1576, 0.8252, 0.9989], ["Ga", 0.0028, 0.003, 0.0005], ["Ga", 0.167, 0.3352, 0.9982], ["Ga", 0.3346, 0.6704, 0.9986], ["Ga", 0.3293, 0.1692, 0.0009], ["Ga", 0.4967, 0.5013, 0.0012], ["Ga", 0.6672, 0.8359, 0.9984], ["Ga", 0.4958, 0.0059, 0.9993], ["Ga", 0.6599, 0.3324, 0.9993], ["Ga", 0.8298, 0.6687, 0.0099], ["Ga", 0.8291, 0.1663, 0.9984], ["N", 0.1608, 0.661, 0.0124], ["N", 0.3243, 0.9961, 0.0128], ["N", 0.1658, 0.1712, 0.0141], ["N", 0.3311, 0.5034, 0.0134], ["N", 0.5011, 0.8393, 0.0121], ["N", 0.4973, 0.3353, 0.0142], ["N", 0.6635, 0.6703, 0.0147], ["N", 0.8328, 0.0006, 0.0126], ["N", 0.6645, 0.1685, 0.0134], ["N", 0.8261, 0.4984, 0.014], ["N", 0.9988, 0.8343, 0.0148], ["N", 0.9969, 0.3338, 0.0121], ["Ga", 0.1662, 0.6656, 0.0533], ["Ga", 0.3324, 0.9994, 0.0537], ["Ga", 0.1672, 0.1684, 0.0542], ["Ga", 0.3319, 0.5001, 0.0538], ["Ga", 0.5, 0.8344, 0.0533], ["Ga", 0.4998, 0.3334, 0.0543], ["Ga", 0.6636, 0.6674, 0.0555], ["Ga", 0.833, 0.0004, 0.0535], ["Ga", 0.6666, 0.1664, 0.0538], ["Ga", 0.8326, 0.4969, 0.0552], ["Ga", 0.003, 0.8363, 0.0555], ["Ga", 1.0, 0.3329, 0.0531], ["N", 0.0, 0.5, 0.0676], ["N", 0.1667, 0.8333, 0.0676], ["N", 0.0, 0.0, 0.0676], ["N", 0.1667, 0.3333, 0.0676], ["N", 0.3333, 0.6667, 0.0676], ["N", 0.3333, 0.1667, 0.0676], ["N", 0.5, 0.5, 0.0676], ["N", 0.6667, 0.8333, 0.0676], ["N", 0.5, 0.0, 0.0676], ["N", 0.6667, 0.3333, 0.0676], ["N", 0.8333, 0.6667, 0.0676], ["N", 0.8333, 0.1667, 0.0676], ["Ga", 0.0, 0.5, 0.1085], ["Ga", 0.1667, 0.8333, 0.1085], ["Ga", 0.0, 0.0, 0.1085], ["Ga", 0.1667, 0.3333, 0.1085], ["Ga", 0.3333, 0.6667, 0.1085], ["Ga", 0.3333, 0.1667, 0.1085], ["Ga", 0.5, 0.5, 0.1085], ["Ga", 0.6667, 0.8333, 0.1085], ["Ga", 0.5, 0.0, 0.1085], ["Ga", 0.6667, 0.3333, 0.1085], ["Ga", 0.8333, 0.6667, 0.1085], ["Ga", 0.8333, 0.1667, 0.1085], ["N", 0.1667, 0.6667, 0.1219], ["N", 0.3333, 1.0, 0.1219], ["N", 0.1667, 0.1667, 0.1219], ["N", 0.3333, 0.5, 0.1219], ["N", 0.5, 0.8333, 0.1219], ["N", 0.5, 0.3333, 0.1219], ["N", 0.6667, 0.6667, 0.1219], ["N", 0.8333, 1.0, 0.1219], ["N", 0.6667, 0.1667, 0.1219], ["N", 0.8333, 0.5, 0.1219], ["N", 0.0, 0.8333, 0.1219], ["N", 1.0, 0.3333, 0.1219], ["Ga", 0.1667, 0.6667, 0.1628], ["Ga", 0.3333, 1.0, 0.1628], ["Ga", 0.1667, 0.1667, 0.1628], ["Ga", 0.3333, 0.5, 0.1628], ["Ga", 0.5, 0.8333, 0.1628], ["Ga", 0.5, 0.3333, 0.1628], ["Ga", 0.6667, 0.6667, 0.1628], ["Ga", 0.8333, 1.0, 0.1628], ["Ga", 0.6667, 0.1667, 0.1628], ["Ga", 0.8333, 0.5, 0.1628], ["Ga", 0.0, 0.8333, 0.1628], ["Ga", 1.0, 0.3333, 0.1628], ["N", 0.0, 0.5, 0.1762], ["N", 0.1667, 0.8333, 0.1762], ["N", 0.0, 0.0, 0.1762], ["N", 0.1667, 0.3333, 0.1762], ["N", 0.3333, 0.6667, 0.1762], ["N", 0.3333, 0.1667, 0.1762], ["N", 0.5, 0.5, 0.1762], ["N", 0.6667, 0.8333, 0.1762], ["N", 0.5, 0.0, 0.1762], ["N", 0.6667, 0.3333, 0.1762], ["N", 0.8333, 0.6667, 0.1762], ["N", 0.8333, 0.1667, 0.1762], ["Ga", 0.0, 0.5, 0.2171], ["Ga", 0.1667, 0.8333, 0.2171], ["Ga", 0.0, 0.0, 0.2171], ["Ga", 0.1667, 0.3333, 0.2171], ["Ga", 0.3333, 0.6667, 0.2171], ["Ga", 0.3333, 0.1667, 0.2171], ["Ga", 0.5, 0.5, 0.2171], ["Ga", 0.6667, 0.8333, 0.2171], ["Ga", 0.5, 0.0, 0.2171], ["Ga", 0.6667, 0.3333, 0.2171], ["Ga", 0.8333, 0.6667, 0.2171], ["Ga", 0.8333, 0.1667, 0.2171], ["N", 0.1667, 0.6667, 0.2305], ["N", 0.3333, 1.0, 0.2305], ["N", 0.1667, 0.1667, 0.2305], ["N", 0.3333, 0.5, 0.2305], ["N", 0.5, 0.8333, 0.2305], ["N", 0.5, 0.3333, 0.2305], ["N", 0.6667, 0.6667, 0.2305], ["N", 0.8333, 1.0, 0.2305], ["N", 0.6667, 0.1667, 0.2305], ["N", 0.8333, 0.5, 0.2305], ["N", 0.0, 0.8333, 0.2305], ["N", 1.0, 0.3333, 0.2305], ["H", 0.3333, 1.0, 0.2518], ["H", 0.1667, 0.1667, 0.2518], ["H", 0.3333, 0.5, 0.2518], ["H", 0.5, 0.8333, 0.2518], ["H", 0.6667, 0.6667, 0.2518], ["H", 0.6667, 0.1667, 0.2518], ["H", 0.8333, 0.5, 0.2518], ["H", 0.0, 0.8333, 0.2518], ["H", 1.0, 0.3333, 0.2518], ["O", 0.3706, 0.8397, 0.718], ["La", 0.9429, 0.0797, 0.931], ["La", 0.7581, 0.2684, 0.9255], ["O", 0.6635, 0.5011, 0.8279], ["La", 0.141, 0.5105, 0.938], ["O", 0.4806, 0.1919, 0.9185], ["O", 0.5197, 0.5289, 0.9639], ["La", 0.1919, 0.1277, 0.7829], ["O", 0.4771, 0.6565, 0.6699], ["O", 0.7636, 0.1799, 0.7274], ["O", 0.28, 0.5436, 0.7731], ["O", 0.1786, 0.8392, 0.6265], ["Be", 0.086, 0.0159, 0.8383], ["O", 0.2537, 0.7682, 0.8226], ["La", 0.7621, 0.3515, 0.8407], ["O", 0.0262, 0.3766, 0.7452], ["O", 0.7775, 0.4503, 0.8878], ["La", 0.4161, 0.697, 0.8076], ["La", 0.2313, 0.6834, 0.8709], ["O", 0.8116, 0.4525, 0.6753], ["O", 0.1365, 0.9505, 0.8119], ["O", 0.9391, 0.483, 0.9607], ["La", 0.3905, 0.1248, 0.8748], ["La", 0.2069, 0.9832, 0.9335], ["O", 0.4413, 0.3815, 0.8755], ["O", 0.7936, 0.9074, 0.7387], ["La", 0.8562, 0.9744, 0.6562], ["La", 0.8307, 0.4153, 0.7249], ["O", 0.1359, 0.0865, 0.7355], ["O", 0.8548, 0.7984, 0.685], ["O", 0.2725, 0.5304, 0.8984], ["La", 0.3865, 0.3681, 0.9278], ["La", 0.3972, 0.0031, 0.809], ["O", 0.819, 0.1536, 0.9603], ["O", 0.663, 0.6354, 0.9201], ["O", 0.0384, 0.1937, 0.6785], ["La", 0.0445, 0.3902, 0.7945], ["O", 0.7199, 0.0689, 0.6729], ["O", 0.138, 0.9693, 0.8655], ["O", 0.0254, 0.9857, 0.6261], ["O", 0.4911, 0.52, 0.6261], ["Be", 0.6176, 0.6646, 0.9485], ["O", 0.3506, 0.8891, 0.8985], ["O", 0.1397, 0.5093, 0.6818], ["O", 0.559, 0.6488, 0.7728], ["O", 0.9741, 0.299, 0.9086], ["O", 0.0257, 0.5372, 0.6266], ["La", 0.3938, 0.2686, 0.729], ["Be", 0.9319, 0.5732, 0.8786], ["O", 0.7846, 0.6147, 0.624], ["La", 0.2828, 0.4097, 0.6661], ["O", 0.996, 0.5366, 0.8518], ["O", 0.9723, 0.1387, 0.7872], ["La", 0.2107, 0.596, 0.7297], ["La", 0.9429, 0.6818, 0.6574], ["La", 0.6804, 0.5113, 0.7763], ["O", 0.1425, 0.1862, 0.8317], ["O", 0.8686, 0.455, 0.7964], ["La", 0.9337, 0.3293, 0.6534], ["La", 0.7124, 0.9964, 0.8575], ["O", 0.3525, 0.1827, 0.9628], ["La", 0.227, 0.0468, 0.6561], ["Be", 0.3091, 0.8954, 0.6964], ["O", 0.9084, 0.9705, 0.8339], ["La", 0.9991, 0.7131, 0.8187], ["O", 0.3981, 0.9772, 0.6703], ["Be", 0.4929, 0.1847, 0.9521], ["Be", 0.5138, 0.6766, 0.637], ["O", 0.6683, 0.8138, 0.9599], ["La", 0.8939, 0.6515, 0.9344], ["La", 0.5943, 0.3963, 0.6483], ["O", 0.2465, 0.4927, 0.8347], ["O", 0.1807, 0.3443, 0.96], ["La", 0.9774, 0.8108, 0.7303], ["O", 0.831, 0.1381, 0.6224], ["O", 0.7117, 0.0207, 0.9046], ["O", 0.5805, 0.7545, 0.8456], ["O", 0.0337, 0.0015, 0.9636], ["O", 0.1559, 0.3548, 0.6264], ["O", 0.9804, 0.8701, 0.9119], ["La", 0.619, 0.6992, 0.7138], ["O", 0.7402, 0.5964, 0.7292], ["O", 0.0276, 0.6377, 0.7371], ["La", 0.5046, 0.8769, 0.9321], ["O", 0.0425, 0.6275, 0.9045], ["O", 0.386, 0.6944, 0.6213], ["O", 0.3669, 0.0645, 0.7647], ["O", 0.5579, 0.9343, 0.7873], ["O", 0.6048, 0.3029, 0.7437], ["O", 0.3967, 0.495, 0.727], ["La", 0.2521, 0.7057, 0.6533], ["La", 0.7713, 0.8862, 0.7864], ["O", 0.3841, 0.1853, 0.6244], ["O", 0.3435, 0.6909, 0.9604], ["La", 0.5847, 0.0339, 0.6399], ["O", 0.4854, 0.0333, 0.9608], ["O", 0.5821, 0.1067, 0.8491], ["O", 0.8738, 0.7477, 0.7812], ["O", 0.1106, 0.7904, 0.9616], ["O", 0.6515, 0.8286, 0.626], ["O", 0.1815, 0.1853, 0.9086], ["O", 0.3945, 0.2799, 0.6799], ["Be", 0.403, 0.5112, 0.7615], ["O", 0.6814, 0.2829, 0.6236], ["La", 0.1258, 0.3192, 0.8727], ["La", 0.4042, 0.3954, 0.8281], ["La", 0.5501, 0.0398, 0.7427], ["O", 0.9127, 0.7109, 0.8668], ["O", 0.6391, 0.3169, 0.9614], ["La", 0.6645, 0.6114, 0.8722], ["La", 0.9566, 0.1534, 0.7269], ["Be", 0.9768, 0.1296, 0.8225], ["O", 0.4039, 0.1968, 0.8265], ["Be", 0.0102, 0.8553, 0.881], ["O", 0.9111, 0.2201, 0.8368], ["O", 0.1519, 0.8425, 0.6895], ["O", 0.3949, 0.371, 0.7755]]}, "definitions": "The barrier for holes is the channel's valence edge less the insulator's, and that for electrons is the insulator's conduction edge less the channel's. By our own rule, the glass's valence edge passes over one filled level for every 20 anions, which in oxides usually puts it 0.2 to 0.7 eV under the highest, and with nitrogen can put it further. Its conduction edge passes over up to as many empty levels that are spread over fewer than ten atoms.", "run_times": ["r²SCAN and HSE06 on the channel's crystal (4 atoms): 11 s on 16 vCPUs (Intel Xeon).", "melt, quench and vibrations of the glass with PET-MAD, 6 runs (96 atoms): 1,559 to 2,398 s each on 4 vCPUs (AMD EPYC).", "r²SCAN relaxation of the glass in the DFT code, 6 runs (96 atoms): 263 to 1,312 s each on 16 vCPUs (Intel Xeon).", "levels of the glass in the DFT code, once with HSE06 and twice with dielectric-dependent PBE0, 6 runs (96 atoms): 370 to 572 s each on 16 vCPUs (Intel Xeon).", "melt and quench of the insulator on the channel with PET-MAD, 10 runs (285 atoms): 829 to 1,765 s each on 16 vCPUs (AMD EPYC, Intel Xeon).", "r²SCAN relaxation of the stack in the DFT code, 10 runs (375 atoms): 429 to 1,520 s each on 16 vCPUs (Intel Xeon)."]}